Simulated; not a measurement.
{"formula": "Mn5As4", "space_group": "I4/m", "property": "Bader charges", "method": {"name": "r²SCAN, with Bader's analysis of the density", "program": "our DFT code", "known_error": "In our tests on over 100 crystals, our DFT code's and VASP's mean charges of an element differed by 0.01 e in the median, and by about 0.3 e at most, in perchlorates, where our DFT code's match a calculation with all the electrons."}, "notes": ["Sites are numbered by element in the order of the structure's list, and are given only where an element's atoms differ by 0.05 e or more.", "A Bader charge is not an oxidation state: in a salt it's usually smaller, and in an alloy it also counts how the atoms share the space.", "Our own script averages the atoms' charges, and gives any maximum of the density on a bond between two like atoms of a non-metal or metalloid to those atoms.", "Electrons between the atoms, as in an electride, count as an atom's unless the density has a maximum there.", "The remaining notes are on the crystal's structure and ground state.", "r²SCAN can give a metal moments that are too large, or that the real one lacks, and can choose the wrong order.", "r²SCAN's large moments on Mn made several metals' volumes over 5% too large in our tests."], "values": {"mean_charges_e": {"Mn": 0.77, "As": -0.96}, "charges_of_unlike_sites_e": {"Mn1": 0.57, "Mn2": 0.82}, "mean_basin_volumes_Å3": {"Mn": 12.2, "As": 25.2}}, "structure": {"cell": {"a": 9.442, "c": 3.625}, "sites": [["Mn", "2a", 0, 0, 0], ["Mn", "8h", 0.2979, 0.3805, 0], ["As", "8h", 0.0611, 0.2599, 0]], "relaxed_in": "r²SCAN", "starting_structure": "a calculated one from the Alexandria database"}, "ground_state": {"method": "r²SCAN", "program": "our DFT code", "energy_above_hull_meV_per_atom": 56, "magnetic_order": "antiferromagnetic"}, "notes_on_the_results": {"notes": ["The remaining notes are on the crystal's structure and ground state.", "Another structure of this formula, one from the Materials Project in space group Cmc2_1, lies 34 meV per atom below the crystal."]}, "run_times": {"this_property": ["Our DFT code, r²SCAN single point with Bader charges (18 atoms, 288 k-points, spin-polarised): 76 s on 16 vCPUs (AMD EPYC)."]}}